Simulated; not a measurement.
{"formula": "Ca6RhGa2", "space_group": "P-62m", "property": "optical response and colour of a metal", "method": {"name": "r²SCAN", "program": "dft", "known_error": "In our tests on 21 metals, its reflectance near 633 nm missed the measured one by 4 percentage points in the median, but by 19 to 28 in copper, TiN and AuAl₂, and in an earlier test by 38 in VN."}, "notes": ["The spectrum is that of independent particles, without local fields or spin–orbit coupling. The free electrons' damping isn't calculated, but taken as 0.1 eV. The transitions between bands are smeared by 0.1 eV, and their lifetimes, which would smooth peaks and dips, are left out.", "A reflectance is a flat surface's at normal incidence, and the colour is that of its mirror reflection in daylight. They and ε are means over polarisations. The film is free-standing and has that mean ε, and the sunlight is AM1.5G. The sphere is far smaller than the wavelength, and a value for a range is a mean over photon energy. The dip is the lowest clear local minimum from 390 to 750 nm, and its place is only rough.", "The lowest plasmon is taken as the first energy at which ε₁ rises through zero with an ε₂ under 2, or under 5 if that zero is sharp. The strongest peak of energy loss can lie far higher. Over 8 eV ε₁ often grazes zero, so the plasmon can be many eV wide, and another zero could have counted. Its energy hasn't been tested against measurement."], "structure": {"cell": {"a": 8.415, "c": 4.122}, "sites": [["Ca", "3f", 0.4104, 0, 0], ["Ca", "3g", 0.757, 0, 0.5], ["Rh", "1a", 0, 0, 0], ["Ga", "2d", "1/3", "2/3", 0.5]], "relaxed_in": "r²SCAN", "starting_structure": "a calculated one from the Alexandria database"}, "values": {"unscreened_plasma_energy_of_free_electrons_eV": 2.47, "least_unscreened_plasma_energy_over_polarisations_eV": 1.94, "polarisation_of_plasmon_and_onset": "along c", "lowest_plasmon_eV": 11.1, "interband_onset_eV": null, "reflectance_percent": {"450 nm": 52, "550 nm": 64, "633 nm": 65, "650 nm": 65}, "permittivity_at_633_nm": {"ε1": -9.5, "ε2": 14}, "dip_in_reflectance": {"wavelength_nm": 390, "reflectance_percent": 38}, "interband_ε2": {"0.5 eV": 61, "0.75 eV": 45, "1 eV": 34, "1.25 eV": 25, "1.5 eV": 30, "2 eV": 13, "3 eV": 4.9, "5 eV": 4.2}, "plasmonic_quality_−ε1/ε2_at_633_nm": 0.7, "colour_CIELAB": {"L*": 84, "a*": -2, "b*": 11, "C*": 11}, "sunlight_absorbed_by_an_opaque_piece_percent": 38, "daylight_through_a_10_nm_film_percent": 39, "width_of_hyperbolic_range_eV": 0.0, "absorption_of_a_small_sphere_in_water_um2_per_um3": {"400 to 700 nm": 34, "700 to 1350 nm": 5.1}, "mean_interband_ε2_from_800_to_2500_nm": 37}, "ground_state": {"method": "r²SCAN", "program": "dft", "energy_above_hull_meV_per_atom": 42, "magnetic_order": "none"}, "notes_on_the_results": {"notes": ["The free electrons' plasma energy is 2.47 eV (1.9 across c and 3.3 along c). The plasmon is given for light polarised along c, where the crystal conducts best. That polarisation's ε₁ first rises through zero at 4.94 eV, but with an ε₂ of 3.3 that is too damped to count as a plasmon. With such a loss a zero counts only if its width is under a fifth of its energy, and this one's width is 3.96 eV. The lowest zero that is sharp, or has little loss, is the plasmon at 11.10 eV.", "Up to 8 eV, the mean ε₂ of the transitions between bands has local peaks of 6.8 at 3.3 eV and 4.7 at 5.6 eV. For light polarised along c, the ε₂ of the transitions between bands is already over 1 at 0.3 eV, the lowest energy that is looked at, so no onset is given. A clear window, in which it stays under 1 just above the plasmon, is looked for only where the plasmon lies under 5 eV.", "At 633 nm, depending on the polarisation, it reflects 63% across c and 68% along c, a contrast of 4 points by the unrounded values.", "Between 0.5 and 5 eV, a small sphere of it in water absorbs with its most prominent peak at 3.94 eV, where its cross-section for each volume is 106 μm² per μm³ and ε is −2.0 + 3.1i. The sphere's plasmon needs ε₁ near −3.5 and a small ε₂.", "From 0.3 eV, the lowest energy that is looked at, to 0.82 eV, ε₁ is negative for one polarisation and positive for another, and that is the widest of several such stretches. But to count as hyperbolic it has to be larger in size than ε₂ in both, and no such range is 0.05 eV wide. Within that stretch it comes nearest at 0.38 eV, where ε is 30 + 64i across c and −35 + 70i along c."]}, "run_times": {"this_property": ["r²SCAN single point with independent-particle optics (9 atoms, 275 k-points, 157 bands, k·p interpolation between the k-points): 1.9 min on 4 vCPUs (AMD EPYC)."]}}